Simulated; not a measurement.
{"formula": "CuZnSb2", "space_group": "Amm2", "property": "relaxed structure and formation energy", "method": {"name": "r²SCAN", "program": "dft", "known_error": "On compounds other than oxides and halides in our tests, it missed measured formation enthalpies by 0.06 eV per atom and volumes by 1.6% on average. Its competing phases and elements may have used any of our builds. Put on one zero, their energies agreed within 0.13 meV per atom in nine of ten, but about one magnetic run in fifty ended in another state."}, "notes": ["A learned potential took the relaxation's first steps, and DFT finished it. No distortion of lower symmetry was looked for, except any that an order of spins or orbitals brings, so the crystal may be unstable against one.", "The values with spin–orbit coupling rest on a further run, with no atom moved. All the others leave it out.", "The hull is built from a list of measured and predicted phases of these elements, in the same method. Most of those were relaxed by a learned potential and then loosely by DFT, which in a few left the potential's cell as it was.", "In our tests the cohesive energies of 22 transition metals missed by 0.4 eV per atom on average, and a compound carries its elements' errors in proportion.", "The states at the Fermi level are averaged over about 0.1 eV.", "A label such as Sb1 counts that element's sites, in the structure's order.", "The formation energy is relative to fcc Cu, hcp Zn and rhombohedral Sb.", "Our list of phases has no other structure of this formula, so none was compared."], "structure": {"cell": {"a": 4.473, "b": 5.117, "c": 7.776}, "sites": [["Cu", "2a", 0, 0, 0], ["Zn", "2b", 0.5, 0, 0.1573], ["Sb", "2a", 0, 0, 0.3568], ["Sb", "2b", 0.5, 0, 0.8122]], "relaxed_in": "r²SCAN", "before_relaxation": {"source": "a calculated one from the Alexandria database", "space_group": "Amm2", "cell": {"a": 4.49, "b": 5.188, "c": 7.828}, "sites": [["Cu", "2a", 0, 0, 0], ["Zn", "2b", 0.5, 0, 0.1574], ["Sb", "2a", 0, 0, 0.3607], ["Sb", "2b", 0.5, 0, 0.809]]}}, "values": {"formation_energy_eV_per_atom": 0.055, "energy_above_hull_meV_per_atom": 129, "cohesive_energy_eV_per_atom": 2.56, "band_gap_eV": 0.0, "states_at_fermi_level_per_eV_per_atom": 0.29, "unenhanced_sommerfeld_coefficient_mJ_per_K2_per_mol_of_atoms": 0.69, "density_g_per_cm3": 6.95, "volume_Å3_per_atom": 22.25, "magnetic_order": "none", "formation_energy_with_spin_orbit_eV_per_atom": 0.058, "band_gap_with_spin_orbit_eV": 0.0, "states_at_fermi_level_with_spin_orbit_per_eV_per_atom": 0.3, "dimensions_of_bonding": 3, "is_polar": true, "nearest_neighbours_Å": {"Cu–Zn": 2.55, "Cu–Sb": 2.67, "Zn–Sb": 2.68}, "neighbours": {"Cu": "2 Zn at 2.55 Å and 5 Sb (2 at 2.67, 1 at 2.77 and 2 at 2.79 Å)", "Zn": "2 Cu at 2.55 Å and 5 Sb (1 at 2.68, 2 at 2.72 and 2 at 2.83 Å)", "Sb1": "2 Zn at 2.72 Å and 3 Cu (1 at 2.77 and 2 at 2.79 Å)", "Sb2": "2 Cu at 2.67 Å and 3 Zn (1 at 2.68 and 2 at 2.83 Å)"}, "shortest_distances_of_other_pairs_Å": {"Sb–Sb": 3.42}, "lowest_mixture_of_other_formulas": [{"formula": "ZnSb2", "space_group": "P2_1/c", "share_of_atoms": 0.5, "formation_energy_eV_per_atom": -0.097, "structure_is_by_analogy": true}, {"formula": "Cu3Zn", "space_group": "Pm-3m", "share_of_atoms": 0.333, "formation_energy_eV_per_atom": -0.076, "structure_is_by_analogy": true}, {"formula": "Sb", "share_of_atoms": 0.167}], "energy_above_that_mixture_meV_per_atom": 129}, "notes_on_the_results": {"notes": ["No lower state came from starting with parallel spins."]}, "run_times": {"relaxation_and_ground_state": ["The learned potential PET-MAD, first guess at the structure, which DFT may not use (4 atoms): 17 s on 4 vCPUs (Intel Xeon).", "r²SCAN single point, 4 runs (4 atoms): from 12 s (360 k-points, light settings) to 19 s (360 k-points, spin-polarised, light settings) on 4 vCPUs (Intel Xeon), summing to 61 s.", "r²SCAN relaxation (4 atoms, 448 k-points, 7 steps): 38 s on 4 vCPUs (Intel Xeon).", "r²SCAN relaxation (4 atoms, 2,376 k-points, 8 steps): 29 s on 16 vCPUs (Intel Xeon).", "r²SCAN single point with band energies (4 atoms, 504 k-points, bands at 357 k-points): 30 s on 4 vCPUs (Intel Xeon).", "r²SCAN single point with density of states (4 atoms, 13×13×13 k-mesh): 25 s on 16 vCPUs (Intel Xeon).", "r²SCAN+SOC single point with density of states (4 atoms, 13×13×13 k-mesh): 2.9 min on 16 vCPUs (Intel Xeon).", "Together these used 71 vCPU-minutes."]}}